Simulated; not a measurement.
{"formula": "AgCuIn2Te2Se2", "space_group": "C2", "property": "spin–orbit splittings at the band edges", "method": {"name": "r²SCAN with spin–orbit coupling", "program": "dft", "known_error": "In our tests on 11 semiconductors with no atom heavier than tellurium, r²SCAN's split-off energies were typically 5% under the measured ones (in Carrier and Wei, arXiv:cond-mat/0403409), while its gaps are usually too narrow, and its spin splittings have had only one test against measurement (Sakano et al., arXiv:1205.3005)."}, "notes": ["The bands, and so the gap, were made self-consistent with spin–orbit coupling, with no atom moved.", "The remaining notes are on the crystal's structure and ground state.", "The ground state's two gaps alone don't show whether spin–orbit coupling has inverted the bands.", "r²SCAN+rVV10 puts Cu's and Ag's filled d levels too high, so such a compound's gap is typically 0.6 to 1.1 eV too narrow, and can close.", "With spin–orbit coupling a gap in r²SCAN+rVV10 is usually too narrow, unless the bands are inverted, so it needn't be nearer the real one than the gap without."], "caution": "Some of these results are doubtful; see the notes after them.", "structure": {"cell": {"a": 8.601, "b": 12.203, "c": 6.131, "beta": 134.63}, "sites": [["Ag", "2a", 0, 0, 0], ["Cu", "2b", 0, 0.2774, 0.5], ["In", "2a", 0, 0.5085, 0], ["In", "2b", 0, 0.7693, 0.5], ["Te", "4c", 0.2244, 0.1469, 0.961], ["Se", "4c", 0.2337, 0.384, 0.4908]], "relaxed_in": "r²SCAN+rVV10", "starting_structure": "a calculated one from the Materials Project"}, "values": {"r²SCAN_gap_without_the_coupling_eV": 0.26, "r²SCAN_gap_with_the_coupling_eV": 0.14, "valence_top_at": "Γ", "conduction_bottom_at": "Γ", "valence_spin_splitting_meV": 0, "valence_spin_splitting_coefficient_α_eV_Å": 0.52, "conduction_spin_splitting_meV": 0, "conduction_spin_splitting_coefficient_α_eV_Å": 0.54}, "ground_state": {"method": "r²SCAN+rVV10", "program": "dft", "energy_above_hull_meV_per_atom": 26, "magnetic_order": "none"}, "notes_on_the_results": {"notes": ["In so narrow a gap the coupling may have inverted the bands, which this calculation doesn't check.", "r²SCAN's gap with the coupling, 0.14 eV, is well under HSE06's with spin–orbit coupling, 0.61, which can make the spin splittings many times too large.", "Without the coupling, the valence edge at Γ has three levels within 62 meV. With it, the second pair of levels there lies 48 meV lower than the first, and the third 384 meV lower. The closest fit to one threefold level has a split-off energy of 357 meV. That doesn't count as a value, since the coupling may have carried them past the other edge.", "Without the coupling, the conduction edge isn't a threefold level that lies clear of the other bands, so it gets no split-off energy.", "Spins at the valence edge: the band's two branches lie within 1 meV of each other. Near Γ they part by 2αk, with a linear coefficient α of 0.52 eV Å roughly along [2 0 1], 0.27 roughly along [1 0 3], and next to nothing at right angles to both. The spins keep mostly to one axis, roughly along [1 0 2]. Their component along it makes up 92% of their squared length, with each direction of k weighted by its splitting squared. But the spin–orbit field that splits the branches keeps less to one axis than the spins do, since they follow it more fully along some axes than along others. The field's share, which is the largest α² over the sum of α² along α's three principal axes, is 78%, and counts as the overall share. Rashba's pattern makes up 71% of the spins' squared length, with the same weights.", "Spins at the conduction edge: the band's two branches lie within 1 meV of each other. Near Γ they part by 2αk, with a linear coefficient α of 0.54 eV Å roughly along [1 0 1], 0.42 roughly along [0 0 1], and 0.24 at right angles to both. The spins mix Rashba's pattern with Dresselhaus's. Their component along any one axis makes up at most 56% of their squared length, with each direction of k weighted by its splitting squared. Rashba's pattern makes up 84% of the spins' squared length, with the same weights."]}, "run_times": {"this_property": ["r²SCAN single point (8 atoms, 36 k-points): 9 s on 4 vCPUs (Intel Xeon Platinum 8488C).", "r²SCAN single point (8 atoms, 189 k-points): 3 s on one H100 GPU.", "r²SCAN single point with band energies, 2 runs (8 atoms, 96 k-points): 17 s (bands at 5 k-points) and 49 s (bands at 171 k-points) on 4 vCPUs (Intel Xeon 6975P-C).", "r²SCAN single point with band energies (8 atoms, 96 k-points, bands at 5 k-points): 3 s on one H100 GPU.", "r²SCAN+SOC single point with band energies (8 atoms, 75 k-points, with a search for the band edges over many further k-points): 55 s on 16 vCPUs (AMD EPYC).", "Together these used 20 vCPU-minutes and 6 s of an H100."]}}